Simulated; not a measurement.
{"formula": "Ag2MnSnTe4", "space_group": "I-42m", "property": "band gap and magnetic moments under pressure", "method": {"name": "r²SCAN+rVV10, from cells of slightly less and more volume with the shape and atoms relaxed, at 0 K", "program": "dft", "known_error": "In our tests of r²SCAN on nine mostly stiff crystals without moments, the gap's dE/d ln V was on average 1.0 eV from the measured one and its dE/dP 7 meV per GPa, though a soft crystal's error per GPa can be many times that, and those tests say nothing of a magnet's slopes."}, "notes": ["The remaining notes are on the crystal's structure and ground state.", "The ground state's band edges weren't searched for again with spin–orbit coupling, so its gap with that may be too wide. The ground state's two gaps alone don't show whether spin–orbit coupling has inverted the bands.", "Without a U, the gap in r²SCAN+rVV10 of a compound with moments on an open d shell can be several times too narrow.", "With spin–orbit coupling a gap in r²SCAN+rVV10 is usually too narrow, unless the bands are inverted, so it needn't be nearer the real one than the gap without.", "r²SCAN+rVV10 can choose the wrong magnetic order, or give one to a crystal that really has none."], "caution": "Some of these results are doubtful; see the notes after them.", "values": {"gap_slope_with_pressure_meV_per_GPa": 20.8, "gap_slope_with_log_volume_eV": -0.91, "least_direct_gap_slope_with_log_volume_eV": -0.91, "log_moment_slope_with_log_volume": 0.13, "hydrostatic_bulk_modulus_GPa": 43.9}, "structure": {"cell": {"a": 6.328, "c": 12.926}, "sites": [["Ag", "4d", 0, 0.5, 0.25], ["Mn", "2a", 0, 0, 0], ["Sn", "2b", 0, 0, 0.5], ["Te", "8i", 0.2464, 0.2464, 0.1252]], "relaxed_in": "r²SCAN+rVV10", "starting_structure": "a calculated one from the Materials Project"}, "ground_state": {"method": "r²SCAN+rVV10", "program": "dft", "energy_above_hull_meV_per_atom": 44, "band_gap_eV": 0.32, "band_gap_with_spin_orbit_eV": 0.18, "magnetic_order": "antiferromagnetic"}, "notes_on_the_results": {"notes": ["With 1% less and more volume (steps of 0.01 in ln V), and the shape and atoms relaxed, in the same magnetic order, the pressure changes by +0.45 and −0.43 GPa, which is a bulk modulus of 43.9 GPa. Each 1% of volume changes a by 0.34% and c by 0.32%.", "The r²SCAN+rVV10 gap changes by +9 meV when squeezed and by −9 meV when stretched, so dE/d ln V is −0.91 eV and dE/dP is 20.8 meV per GPa.", "The gap stays direct, so the least direct gap has nearly the same slope.", "The integral of the spin density's size, which is 0.62 μB per atom, changes by −0.13% when squeezed and by +0.13% when stretched, so d ln m/d ln V is 0.13.", "A slope of under 1 eV in the volume is within the method's error, so even its sign is unsure.", "Spin–orbit coupling may invert the bands, and these values, which leave it out, could then be far off."]}, "run_times": {"this_property": ["r²SCAN+rVV10 relaxation in a fixed cell, 7 runs (16 atoms, 100 k-points, spin-polarised): from 53 s (1 step) to 2.0 min (6 steps) on 16 vCPUs (AMD EPYC), summing to 11 min.", "r²SCAN+rVV10 single point with band energies, 3 runs (16 atoms, 100 k-points, bands at 32 k-points, spin-polarised): 46 to 50 s each on 16 vCPUs (AMD EPYC), summing to 2.4 min.", "Together these used 3.5 vCPU-hours."]}}